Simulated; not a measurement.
{"formula": "ErCl3", "space_group": "C2/m", "property": "refractive index and optical absorption", "method": {"name": "r²SCAN+rVV10 by independent particles, moved to HSE06's gap, without excitons, local fields, phonons or spin–orbit coupling", "program": "our DFT code"}, "notes": ["Local fields would lower the index and the absorption most for light polarised perpendicular to its layers. In our tests on four layered semiconductors, that index less the one within the layers was 0.2 to 0.6 too high, so a large birefringence may be half the real one, and a small one many times too small or of the wrong sign. The 4f electrons of Er are held in the core, so every transition from or to them is missing, and the real crystal can absorb light below these onsets.", "The onsets rest on HSE06's gap, which is too narrow in such halides, and leave out excitons, which lower a real edge and so take back part of that error. In our tests on five, that gap lay from 1.5 eV under the measured edge of absorption to 0.3 above it.", "Coordinates of k are in the reciprocal axes of the conventional cell.", "The remaining notes are on the crystal's structure and ground state.", "A real form can lie above another if it is made at high pressure or temperature. DFT can also misrank two forms, as r²SCAN puts rutile above anatase, and hcp Co above bcc.", "Er is calculated as trivalent, with its 4f electrons held in the core, so their moment and levels are left out. Its PAW file is pslibrary's, regenerated with an added f projector that was set by agreement with VASP.", "The gap in r²SCAN+rVV10 is usually too narrow, but the 4f levels that are left out, above all Pr's and Tb's, can really lie inside a wide gap, and make the real one narrower still."], "structure": {"cell": {"a": 6.743, "b": 11.64, "c": 6.32, "beta": 110.66}, "sites": [["Er", "4g", 0, 0.1663, 0], ["Cl", "4i", 0.2205, 0, 0.2508], ["Cl", "8j", 0.2414, 0.1779, 0.7561]], "relaxed_in": "r²SCAN+rVV10", "starting_structure": "a measured one from the Crystallography Open Database"}, "values": {"refractive_index_at_long_wavelengths": 1.74, "electronic_permittivity": 3.01, "refractive_index_at_589_nm": 1.76, "refractive_index_at_589_nm_by_polarisation": {"perpendicular to the ab plane": 1.74, "along a": 1.77, "along b": 1.77}, "birefringence_at_long_wavelengths": 0.028, "birefringence_at_589_nm": 0.03, "abbe_number": 40, "onset_of_direct_absorption_at_1_per_μm_eV": 6.41, "onset_above_band_gap_eV": 0.36, "onset_of_direct_absorption_at_10_per_μm_eV": 6.64, "direct_absorption_at_589_nm_per_μm": 0, "efficiency_of_an_ideal_solar_cell_0.5_μm_thick_by_direct_absorption_percent": 0.0}, "ground_state": {"method": "r²SCAN+rVV10", "program": "our DFT code", "energy_above_hull_meV_per_atom": 12, "magnetic_order_without_4f_moments": "none"}, "notes_on_the_results": {"notes": ["Every transition is moved up by 0.89 eV, which makes the least direct gap 6.16 eV, as in HSE06. The band gap in HSE06 is 6.05 eV, and without phonons nothing is absorbed between the two.", "The transition across r²SCAN+rVV10's least direct gap, at the zone-boundary point k = (0, 1, 0), is forbidden or nearly so: its Kane energy 2|p|²/m is under 0.01 eV. The first transition at that point whose mean Kane energy is 1 eV or more lies 0.54 eV higher.", "Some polarisation reaches 1 per μm at 6.34 eV, and at 6.43 eV all of them do, a spread of 0.10 eV. The first polarisation lies at 28° from c and the last at 38° from c, 66° apart.", "Up to 13 eV, the mean ε₂, smoothed, has peaks of 4.9 at 7.1 eV, 5.6 at 9.8 eV and 4.1 at 11.2 eV.", "The remaining notes are on the crystal's structure and ground state.", "The crystal lies 12 meV per atom above another structure of this formula, one built by analogy with a form of DyCl₃, in space group Cmcm."], "on_the_method": {"known_error": "We have no test with 4f electrons held in the core, and in our tests on 54 other crystals with direct gaps over 1.2 eV, it missed the refractive index measured below the gap by 3% on average."}}, "run_times": {"this_property": ["Our DFT code, HSE06 single point with band energies (8 atoms, 3×3×3 k-mesh, bands at 7 k-points): 89 s on 16 vCPUs (AMD EPYC).", "Our DFT code, r²SCAN+rVV10 single point with independent-particle optics, 2 runs (8 atoms, 80 k-points): 22 s (1 k-point for the optics, 34 empty bands) and 3.0 min (52 empty bands) on 4 vCPUs (AMD EPYC).", "Together these used 37 vCPU-minutes."]}}